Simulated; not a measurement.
{"formula": "Sr2Ir4Sn3Sb", "space_group": "P-4m2", "property": "Bader charges", "method": {"name": "r²SCAN, with Bader's analysis of the density", "program": "our DFT code", "known_error": "In our tests on over 100 crystals, our DFT code's and VASP's mean charges of an element differed by 0.01 e in the median, and by about 0.3 e at most, in perchlorates, where our DFT code's match a calculation with all the electrons."}, "notes": ["Sites are numbered by element in the order of the structure's list, and are given only where an element's atoms differ by 0.05 e or more.", "A Bader charge is not an oxidation state: in a salt it's usually smaller, and in an alloy it also counts how the atoms share the space.", "Our own script averages the atoms' charges, and gives any maximum of the density on a bond between two like atoms of a non-metal or metalloid to those atoms.", "Electrons between the atoms, as in an electride, count as an atom's unless the density has a maximum there.", "The values leave out spin–orbit coupling."], "values": {"mean_charges_e": {"Sr": 1.44, "Ir": -1.21, "Sn": 0.54, "Sb": 0.36}, "charges_of_unlike_sites_e": {"Ir1": -1.02, "Ir2": -1.02, "Ir3": -1.41, "Sn1": 0.62, "Sn2": 0.5}, "mean_basin_volumes_Å3": {"Sr": 18.4, "Ir": 26.0, "Sn": 19.9, "Sb": 21.6}}, "structure": {"cell": {"a": 4.551, "c": 10.739}, "sites": [["Sr", "2g", 0, 0.5, 0.2442], ["Ir", "1a", 0, 0, 0], ["Ir", "1b", 0.5, 0.5, 0], ["Ir", "2g", 0, 0.5, 0.6256], ["Sn", "1c", 0.5, 0.5, 0.5], ["Sn", "2g", 0, 0.5, 0.8716], ["Sb", "1d", 0, 0, 0.5]], "relaxed_in": "r²SCAN", "starting_structure": "a calculated one from the Alexandria database"}, "ground_state": {"method": "r²SCAN", "program": "our DFT code", "energy_above_hull_meV_per_atom": 31, "magnetic_order": "none"}, "run_times": {"this_property": ["Our DFT code, r²SCAN single point with Bader charges (10 atoms, 384 k-points): 53 s on 4 vCPUs (AMD EPYC)."]}}